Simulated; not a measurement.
{"formula": "MnCu5Sn2", "space_group": "P4/mmm", "property": "magnetic moments under pressure", "method": {"name": "r²SCAN, from cells of slightly less and more volume with the shape and atoms relaxed, at 0 K", "program": "dft", "known_error": "In our tests of r²SCAN on three strongly magnetic metals, the net moment's fall with pressure was within 12% of the measured one in two of them, but three times too small in YFe₂, and in 29 crystals whose d ln m/d ln V was 1 or more, another meta-GGA found no magnetic order in half, and typically differed by a factor of two in the rest."}, "notes": ["The values leave out spin–orbit coupling.", "The remaining notes are on the crystal's structure and ground state.", "r²SCAN puts grey tin, the reference for Sn, about 0.1 eV per atom too far below white tin, the metal (against the real difference in Mehl et al., arXiv:2010.07168). So a metal's formation energy can be about 0.1 eV too high for each Sn atom, as our fit to measured intermetallics also finds, with a wide scatter. That changes its energy above the hull only where elemental Sn is a competing phase.", "r²SCAN can give a metal moments that are too large, or that the real one lacks, and can choose the wrong order."], "caution": "The crystal's structure or ground state is in some doubt; see the notes after the results.", "structure": {"cell": {"a": 4.03, "c": 7.129}, "sites": [["Mn", "1a", 0, 0, 0], ["Cu", "1d", 0.5, 0.5, 0.5], ["Cu", "4i", 0, 0.5, 0.2563], ["Sn", "1b", 0, 0, 0.5], ["Sn", "1c", 0.5, 0.5, 0]], "relaxed_in": "r²SCAN", "starting_structure": "a calculated one from the Open Quantum Materials Database"}, "values": {"log_moment_slope_with_log_volume": null, "hydrostatic_bulk_modulus_GPa": null}, "ground_state": {"method": "r²SCAN", "program": "dft", "energy_above_hull_meV_per_atom": 82, "magnetic_order": "ferromagnetic"}, "notes_on_the_results": {"notes": ["Under pressure the cell shears or folds, by up to 51.3%, so no slope is given.", "The remaining notes are on the crystal's structure and ground state.", "The crystal's relaxation moved far from the starting structure."]}, "run_times": {"this_property": ["r²SCAN relaxation in a fixed cell, 5 runs (8 atoms, 720 k-points, spin-polarised): from 20 s to 26 s (both of those: 1 step) on 16 vCPUs (Intel Xeon), summing to 1.9 min."]}}